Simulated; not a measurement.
{"material": "amorphous Sc₀.₉Ga₀.₁O₁.₅ on GaN", "family": "amorphous insulators on GaN and silicon carbide", "design": {"channel": "GaN", "host": "Sc", "guest": "Ga", "share": 0.1, "nitrogen": 0}, "what": "one periodic stack of partly crystallised Sc₀.₉Ga₀.₁O₁.₅ and GaN(0001), with two interfaces", "formula": "Ga125Sc41H18N120O78", "method": "Quenched from the melt with the learned potential PET-MAD, and partly relaxed in r²SCAN with the channel's inner planes held. The barriers use this stack's line-up, HSE06 edges for the channel, and dielectric-dependent PBE0 edges for the vibrating glass. The channel is two mirrored halves, whose backs are capped with hydrogen and face each other across a gap.", "check_against_measurements": {"summary": "Barriers for holes were compared with 18 photoemission values from three groups, mostly of simple oxides on GaN. A change of insulator within one group's values was 0.63 eV off, against 1.03 eV for predicting no change, but among the metal oxides alone it was hardly better than predicting no change. Barriers for electrons failed the same check (1.6 eV off, no better than no change), and oxynitrides, the interface's own dipole and the other properties are unchecked.", "properties": {"barrier for holes": {"bar": "missed, with an error in a change of 0.63 eV, where 0.5 was allowed and predicting no change gives 1.03", "least_change_taken_as_resolved": "0.65 eV"}}, "failed": {"barrier for electrons": "an error in a change of 1.63 eV, against a bar of 0.50 and 1.60 for predicting no change"}}, "known_limit": "Against 12 measured cases on GaN and SiC, ten of this method's conduction edges were within about 0.8 eV, as often high as low. MgO's was about 3 eV too low, and that of an oxide of Al and Ti 1.5 eV too high. So a change in the barrier for electrons between insulators was no better than predicting none.", "caveats": ["By our own rule, a cell is partly crystallised if its cations' strongest Bragg peak is over half a perfect crystal's. Glassy ones have 0.15 to 0.4 of it, and some lie between.", "The hybrid's gaps of these glasses can miss those of real films by about 2 eV either way. Silica's is 9.9 eV against a measured 8.9 (Afanas'ev and Stesmans, 2000), and MgO's barriers on GaN are 2.3 eV for holes and 0.1 for electrons, against a measured 1.2 and 2.8 (Supardan and colleagues, 2019)."], "quench_ps": 13.8, "partly_crystallised": true, "strongest_bragg_peak_of_the_cations": 0.511, "barriers_ev": {"electrons": 1.599, "holes": 1.157}, "r2scan_gap_at_one_k_point_ev": 2.41, "largest_force_left_ev_angstrom": 0.095, "structure_from_learned_potential": {"lattice_angstrom": [[9.567, 5.524, 0.0], [-9.567, 5.524, 0.0], [0.0, 0.0, 46.482]], "sites_fractional": [["Ga", 0.0011, 0.5026, 0.6025], ["Ga", 0.1661, 0.8321, 0.6022], ["Ga", 0.9993, 0.9994, 0.6028], ["Ga", 0.1679, 0.3343, 0.6028], ["Ga", 0.3331, 0.665, 0.6032], ["Ga", 0.3332, 0.1654, 0.6034], ["Ga", 0.5033, 0.5019, 0.6049], ["Ga", 0.6674, 0.8333, 0.605], ["Ga", 0.5009, 0.9988, 0.6038], ["Ga", 0.6631, 0.332, 0.6035], ["Ga", 0.8331, 0.6652, 0.6052], ["Ga", 0.8319, 0.1629, 0.6021], ["N", 0.1666, 0.6661, 0.5889], ["N", 0.3341, 0.9996, 0.5899], ["N", 0.168, 0.1671, 0.5894], ["N", 0.3364, 0.5002, 0.5899], ["N", 0.4994, 0.8323, 0.5899], ["N", 0.4984, 0.3329, 0.5899], ["N", 0.6686, 0.6669, 0.5908], ["N", 0.8334, 0.9985, 0.5891], ["N", 0.6655, 0.1661, 0.5898], ["N", 0.8315, 0.4983, 0.59], ["N", 0.9979, 0.8311, 0.59], ["N", 0.9998, 0.3338, 0.5899], ["Ga", 0.1668, 0.6665, 0.5473], ["Ga", 0.3339, 0.0003, 0.5478], ["Ga", 0.1671, 0.1667, 0.5477], ["Ga", 0.3344, 0.5003, 0.5479], ["Ga", 0.5002, 0.8333, 0.5481], ["Ga", 0.4998, 0.3336, 0.548], ["Ga", 0.667, 0.6668, 0.5485], ["Ga", 0.833, 0.9992, 0.5476], ["Ga", 0.6663, 0.1666, 0.5478], ["Ga", 0.8329, 0.5, 0.548], ["Ga", 0.9991, 0.8326, 0.5479], ["Ga", 0.0001, 0.3334, 0.5477], ["N", 0.0, 0.5, 0.534], ["N", 0.1667, 0.8333, 0.534], ["N", 0.0, 0.0, 0.534], ["N", 0.1667, 0.3333, 0.534], ["N", 0.3333, 0.6667, 0.534], ["N", 0.3333, 0.1667, 0.534], ["N", 0.5, 0.5, 0.534], ["N", 0.6667, 0.8333, 0.534], ["N", 0.5, 0.0, 0.534], ["N", 0.6667, 0.3333, 0.534], ["N", 0.8333, 0.6667, 0.534], ["N", 0.8333, 0.1667, 0.534], ["Ga", 0.0, 0.5, 0.4919], ["Ga", 0.1667, 0.8333, 0.4919], ["Ga", 0.0, 0.0, 0.4919], ["Ga", 0.1667, 0.3333, 0.4919], ["Ga", 0.3333, 0.6667, 0.4919], ["Ga", 0.3333, 0.1667, 0.4919], ["Ga", 0.5, 0.5, 0.4919], ["Ga", 0.6667, 0.8333, 0.4919], ["Ga", 0.5, 0.0, 0.4919], ["Ga", 0.6667, 0.3333, 0.4919], ["Ga", 0.8333, 0.6667, 0.4919], ["Ga", 0.8333, 0.1667, 0.4919], ["N", 0.1667, 0.6667, 0.4781], ["N", 0.3333, 1.0, 0.4781], ["N", 0.1667, 0.1667, 0.4781], ["N", 0.3333, 0.5, 0.4781], ["N", 0.5, 0.8333, 0.4781], ["N", 0.5, 0.3333, 0.4781], ["N", 0.6667, 0.6667, 0.4781], ["N", 0.8333, 1.0, 0.4781], ["N", 0.6667, 0.1667, 0.4781], ["N", 0.8333, 0.5, 0.4781], ["N", 0.0, 0.8333, 0.4781], ["N", 1.0, 0.3333, 0.4781], ["Ga", 0.1667, 0.6667, 0.436], ["Ga", 0.3333, 1.0, 0.436], ["Ga", 0.1667, 0.1667, 0.436], ["Ga", 0.3333, 0.5, 0.436], ["Ga", 0.5, 0.8333, 0.436], ["Ga", 0.5, 0.3333, 0.436], ["Ga", 0.6667, 0.6667, 0.436], ["Ga", 0.8333, 1.0, 0.436], ["Ga", 0.6667, 0.1667, 0.436], ["Ga", 0.8333, 0.5, 0.436], ["Ga", 0.0, 0.8333, 0.436], ["Ga", 1.0, 0.3333, 0.436], ["N", 0.0, 0.5, 0.4222], ["N", 0.1667, 0.8333, 0.4222], ["N", 0.0, 0.0, 0.4222], ["N", 0.1667, 0.3333, 0.4222], ["N", 0.3333, 0.6667, 0.4222], ["N", 0.3333, 0.1667, 0.4222], ["N", 0.5, 0.5, 0.4222], ["N", 0.6667, 0.8333, 0.4222], ["N", 0.5, 0.0, 0.4222], ["N", 0.6667, 0.3333, 0.4222], ["N", 0.8333, 0.6667, 0.4222], ["N", 0.8333, 0.1667, 0.4222], ["Ga", 0.0, 0.5, 0.3801], ["Ga", 0.1667, 0.8333, 0.3801], ["Ga", 0.0, 0.0, 0.3801], ["Ga", 0.1667, 0.3333, 0.3801], ["Ga", 0.3333, 0.6667, 0.3801], ["Ga", 0.3333, 0.1667, 0.3801], ["Ga", 0.5, 0.5, 0.3801], ["Ga", 0.6667, 0.8333, 0.3801], ["Ga", 0.5, 0.0, 0.3801], ["Ga", 0.6667, 0.3333, 0.3801], ["Ga", 0.8333, 0.6667, 0.3801], ["Ga", 0.8333, 0.1667, 0.3801], ["N", 0.1667, 0.6667, 0.3664], ["N", 0.3333, 1.0, 0.3664], ["N", 0.1667, 0.1667, 0.3664], ["N", 0.3333, 0.5, 0.3664], ["N", 0.5, 0.8333, 0.3664], ["N", 0.5, 0.3333, 0.3664], ["N", 0.6667, 0.6667, 0.3664], ["N", 0.8333, 1.0, 0.3664], ["N", 0.6667, 0.1667, 0.3664], ["N", 0.8333, 0.5, 0.3664], ["N", 0.0, 0.8333, 0.3664], ["N", 1.0, 0.3333, 0.3664], ["H", 0.3333, 1.0, 0.3444], ["H", 0.1667, 0.1667, 0.3444], ["H", 0.3333, 0.5, 0.3444], ["H", 0.5, 0.8333, 0.3444], ["H", 0.6667, 0.6667, 0.3444], ["H", 0.6667, 0.1667, 0.3444], ["H", 0.8333, 0.5, 0.3444], ["H", 0.0, 0.8333, 0.3444], ["H", 1.0, 0.3333, 0.3444], ["Ga", 0.0046, 0.5047, 0.9994], ["Ga", 0.1666, 0.8343, 0.9999], ["Ga", 0.0036, 0.0026, 0.9995], ["Ga", 0.171, 0.336, 0.0003], ["Ga", 0.3227, 0.6556, 0.0011], ["Ga", 0.3333, 0.1681, 0.9994], ["Ga", 0.4998, 0.4967, 0.9993], ["Ga", 0.665, 0.8315, 0.0065], ["Ga", 0.4998, 0.003, 0.9986], ["Ga", 0.6681, 0.333, 0.9982], ["Ga", 0.8358, 0.6646, 0.9986], ["Ga", 0.8297, 0.1665, 0.0003], ["N", 0.1646, 0.6707, 0.0153], ["N", 0.3333, 0.0008, 0.0134], ["N", 0.1674, 0.1671, 0.0142], ["N", 0.3379, 0.4977, 0.0153], ["N", 0.4951, 0.8302, 0.0119], ["N", 0.5024, 0.3326, 0.0133], ["N", 0.6678, 0.6652, 0.0129], ["N", 0.833, 0.9996, 0.0133], ["N", 0.6646, 0.1664, 0.0139], ["N", 0.8327, 0.4984, 0.0135], ["N", 0.9988, 0.8335, 0.0133], ["N", 0.0005, 0.3334, 0.013], ["Ga", 0.1655, 0.6671, 0.0564], ["Ga", 0.333, 0.0002, 0.0554], ["Ga", 0.1675, 0.167, 0.0558], ["Ga", 0.334, 0.499, 0.0564], ["Ga", 0.4974, 0.8332, 0.0559], ["Ga", 0.5006, 0.3328, 0.0553], ["Ga", 0.6669, 0.6643, 0.0561], ["Ga", 0.8355, 0.0018, 0.0564], ["Ga", 0.6663, 0.1674, 0.0556], ["Ga", 0.8331, 0.4992, 0.0553], ["Ga", 0.0, 0.833, 0.0554], ["Ga", 0.0007, 0.3343, 0.0554], ["N", 0.0, 0.5, 0.0696], ["N", 0.1667, 0.8333, 0.0696], ["N", 0.0, 0.0, 0.0696], ["N", 0.1667, 0.3333, 0.0696], ["N", 0.3333, 0.6667, 0.0696], ["N", 0.3333, 0.1667, 0.0696], ["N", 0.5, 0.5, 0.0696], ["N", 0.6667, 0.8333, 0.0696], ["N", 0.5, 0.0, 0.0696], ["N", 0.6667, 0.3333, 0.0696], ["N", 0.8333, 0.6667, 0.0696], ["N", 0.8333, 0.1667, 0.0696], ["Ga", 0.0, 0.5, 0.1117], ["Ga", 0.1667, 0.8333, 0.1117], ["Ga", 0.0, 0.0, 0.1117], ["Ga", 0.1667, 0.3333, 0.1117], ["Ga", 0.3333, 0.6667, 0.1117], ["Ga", 0.3333, 0.1667, 0.1117], ["Ga", 0.5, 0.5, 0.1117], ["Ga", 0.6667, 0.8333, 0.1117], ["Ga", 0.5, 0.0, 0.1117], ["Ga", 0.6667, 0.3333, 0.1117], ["Ga", 0.8333, 0.6667, 0.1117], ["Ga", 0.8333, 0.1667, 0.1117], ["N", 0.1667, 0.6667, 0.1255], ["N", 0.3333, 1.0, 0.1255], ["N", 0.1667, 0.1667, 0.1255], ["N", 0.3333, 0.5, 0.1255], ["N", 0.5, 0.8333, 0.1255], ["N", 0.5, 0.3333, 0.1255], ["N", 0.6667, 0.6667, 0.1255], ["N", 0.8333, 1.0, 0.1255], ["N", 0.6667, 0.1667, 0.1255], ["N", 0.8333, 0.5, 0.1255], ["N", 0.0, 0.8333, 0.1255], ["N", 1.0, 0.3333, 0.1255], ["Ga", 0.1667, 0.6667, 0.1676], ["Ga", 0.3333, 1.0, 0.1676], ["Ga", 0.1667, 0.1667, 0.1676], ["Ga", 0.3333, 0.5, 0.1676], ["Ga", 0.5, 0.8333, 0.1676], ["Ga", 0.5, 0.3333, 0.1676], ["Ga", 0.6667, 0.6667, 0.1676], ["Ga", 0.8333, 1.0, 0.1676], ["Ga", 0.6667, 0.1667, 0.1676], ["Ga", 0.8333, 0.5, 0.1676], ["Ga", 0.0, 0.8333, 0.1676], ["Ga", 1.0, 0.3333, 0.1676], ["N", 0.0, 0.5, 0.1814], ["N", 0.1667, 0.8333, 0.1814], ["N", 0.0, 0.0, 0.1814], ["N", 0.1667, 0.3333, 0.1814], ["N", 0.3333, 0.6667, 0.1814], ["N", 0.3333, 0.1667, 0.1814], ["N", 0.5, 0.5, 0.1814], ["N", 0.6667, 0.8333, 0.1814], ["N", 0.5, 0.0, 0.1814], ["N", 0.6667, 0.3333, 0.1814], ["N", 0.8333, 0.6667, 0.1814], ["N", 0.8333, 0.1667, 0.1814], ["Ga", 0.0, 0.5, 0.2235], ["Ga", 0.1667, 0.8333, 0.2235], ["Ga", 0.0, 0.0, 0.2235], ["Ga", 0.1667, 0.3333, 0.2235], ["Ga", 0.3333, 0.6667, 0.2235], ["Ga", 0.3333, 0.1667, 0.2235], ["Ga", 0.5, 0.5, 0.2235], ["Ga", 0.6667, 0.8333, 0.2235], ["Ga", 0.5, 0.0, 0.2235], ["Ga", 0.6667, 0.3333, 0.2235], ["Ga", 0.8333, 0.6667, 0.2235], ["Ga", 0.8333, 0.1667, 0.2235], ["N", 0.1667, 0.6667, 0.2373], ["N", 0.3333, 1.0, 0.2373], ["N", 0.1667, 0.1667, 0.2373], ["N", 0.3333, 0.5, 0.2373], ["N", 0.5, 0.8333, 0.2373], ["N", 0.5, 0.3333, 0.2373], ["N", 0.6667, 0.6667, 0.2373], ["N", 0.8333, 1.0, 0.2373], ["N", 0.6667, 0.1667, 0.2373], ["N", 0.8333, 0.5, 0.2373], ["N", 0.0, 0.8333, 0.2373], ["N", 1.0, 0.3333, 0.2373], ["H", 0.3333, 1.0, 0.2592], ["H", 0.1667, 0.1667, 0.2592], ["H", 0.3333, 0.5, 0.2592], ["H", 0.5, 0.8333, 0.2592], ["H", 0.6667, 0.6667, 0.2592], ["H", 0.6667, 0.1667, 0.2592], ["H", 0.8333, 0.5, 0.2592], ["H", 0.0, 0.8333, 0.2592], ["H", 1.0, 0.3333, 0.2592], ["O", 0.1282, 0.3565, 0.8024], ["O", 0.8425, 0.6629, 0.959], ["O", 0.996, 0.3316, 0.6868], ["O", 0.4915, 0.321, 0.6915], ["Sc", 0.5733, 0.312, 0.8656], ["O", 0.8667, 0.2123, 0.744], ["Sc", 0.9941, 0.1612, 0.666], ["Sc", 0.1647, 0.4988, 0.6693], ["O", 0.6793, 0.7373, 0.8076], ["O", 0.7115, 0.8354, 0.861], ["O", 0.8187, 0.1729, 0.9611], ["O", 0.4851, 0.6539, 0.7509], ["O", 0.8788, 0.1846, 0.8551], ["O", 0.4822, 0.6049, 0.8981], ["Sc", 0.3369, 0.0051, 0.9366], ["O", 0.5041, 0.0247, 0.9594], ["Sc", 0.1559, 0.9989, 0.667], ["Sc", 0.3234, 0.4976, 0.774], ["O", 0.6127, 0.2747, 0.7459], ["O", 0.1687, 0.1763, 0.6879], ["O", 0.3174, 0.3259, 0.9138], ["O", 0.3128, 0.473, 0.6938], ["O", 0.6591, 0.462, 0.9038], ["Sc", 0.6866, 0.6567, 0.8859], ["Sc", 0.4954, 0.3345, 0.9346], ["O", 0.99, 0.0263, 0.8044], ["O", 0.4843, 0.4845, 0.9599], ["Sc", 0.1875, 0.0649, 0.8739], ["Ga", 0.9985, 0.6554, 0.7777], ["Sc", 0.6745, 0.7, 0.7655], ["O", 0.0049, 0.1828, 0.9121], ["O", 0.1659, 0.6718, 0.6894], ["O", 0.1717, 0.3402, 0.6428], ["Sc", 0.6727, 0.5076, 0.6719], ["O", 0.5114, 0.4899, 0.6447], ["O", 0.5585, 0.5081, 0.8538], ["Sc", 0.1838, 0.2982, 0.7249], ["O", 0.4911, 0.1622, 0.9097], ["O", 0.4992, 0.9989, 0.6444], ["Sc", 0.1691, 0.8193, 0.7155], ["Sc", 0.3649, 0.418, 0.8742], ["O", 0.8505, 0.3319, 0.9127], ["O", 0.1614, 0.0157, 0.9152], ["O", 0.1633, 0.4427, 0.7478], ["O", 0.2213, 0.555, 0.9699], ["O", 0.0903, 0.5817, 0.7969], ["O", 0.6634, 0.3379, 0.9576], ["O", 0.8836, 0.4745, 0.7596], ["Sc", 0.9797, 0.8324, 0.9359], ["O", 0.6359, 0.9732, 0.8145], ["O", 0.1488, 0.4828, 0.9151], ["O", 0.8161, 0.8841, 0.7501], ["O", 0.3349, 0.1612, 0.6441], ["Sc", 0.0328, 0.701, 0.8692], ["O", 0.1611, 0.3061, 0.9604], ["Ga", 0.1457, 0.1615, 0.936], ["O", 0.4269, 0.8054, 0.8612], ["Sc", 0.4914, 0.7983, 0.9032], ["Sc", 0.0102, 0.363, 0.8832], ["O", 0.6249, 0.5849, 0.7103], ["O", 0.8166, 0.4643, 0.692], ["Sc", 0.0039, 0.9382, 0.7681], ["Sc", 0.9919, 0.371, 0.7742], ["O", 0.1005, 0.817, 0.7553], ["O", 0.1733, 0.8303, 0.9595], ["O", 0.3641, 0.2346, 0.861], ["Sc", 0.3444, 0.8236, 0.6652], ["O", 0.0043, 0.0283, 0.8596], ["Sc", 0.829, 0.4979, 0.9328], ["O", 0.8383, 0.6451, 0.6453], ["O", 0.6569, 0.3256, 0.6438], ["O", 0.3965, 0.7131, 0.9385], ["O", 0.6687, 0.8491, 0.6432], ["O", 0.0146, 0.0034, 0.9601], ["O", 0.374, 0.6122, 0.812], ["O", 0.6378, 0.5028, 0.7757], ["O", 0.0014, 0.512, 0.6434], ["O", 0.6754, 0.175, 0.6894], ["O", 0.163, 0.8292, 0.6423], ["Sc", 0.6947, 0.5651, 0.8211], ["O", 0.9773, 0.4986, 0.9595], ["Sc", 0.036, 0.1938, 0.8304], ["Sc", 0.6675, 0.1497, 0.9317], ["O", 0.0287, 0.8179, 0.6905], ["Sc", 0.8429, 0.004, 0.8911], ["Ga", 0.0059, 0.676, 0.6631], ["O", 0.3182, 0.9785, 0.6909], ["Sc", 0.9969, 0.3303, 0.9441], ["O", 0.0546, 0.5396, 0.8598], ["Ga", 0.8763, 0.0574, 0.7322], ["Sc", 0.1834, 0.5327, 0.828], ["Sc", 0.4015, 0.9632, 0.8696], ["Sc", 0.5498, 0.791, 0.83], ["O", 0.0607, 0.1093, 0.7432], ["O", 0.0187, 0.0175, 0.642], ["O", 0.8346, 0.8294, 0.9093], ["Sc", 0.6683, 0.9801, 0.6697], ["O", 0.3087, 0.6556, 0.6424], ["O", 0.329, 0.8608, 0.9078], ["Sc", 0.8695, 0.862, 0.8312], ["O", 0.8312, 0.1619, 0.6422], ["O", 0.8174, 0.2672, 0.8013], ["Sc", 0.3343, 0.5063, 0.9381], ["Sc", 0.1885, 0.6694, 0.9367], ["Ga", 0.7206, 0.1427, 0.8313], ["Sc", 0.3406, 0.3375, 0.6653], ["O", 0.9003, 0.7343, 0.7944], ["O", 0.5802, 0.1378, 0.8546], ["Sc", 0.8324, 0.3322, 0.6624], ["O", 0.1963, 0.9004, 0.8588], ["O", 0.174, 0.3678, 0.8576], ["Sc", 0.4982, 0.1587, 0.6712], ["O", 0.3496, 0.3526, 0.75], ["O", 0.8515, 0.6865, 0.8534], ["O", 0.6746, 0.3805, 0.826], ["O", 0.4941, 0.8242, 0.6916], ["O", 0.0013, 0.6743, 0.9113], ["Sc", 0.7805, 0.3117, 0.7228], ["Sc", 0.4846, 0.652, 0.7076], ["Sc", 0.7058, 0.3505, 0.7842], ["O", 0.8409, 0.0283, 0.6938], ["O", 0.3321, 0.1702, 0.9592], ["O", 0.6643, 0.993, 0.9075], ["Sc", 0.5342, 0.3981, 0.7344]]}, "structure_after_r2scan": {"lattice_angstrom": [[9.567, 5.524, 0.0], [-9.567, 5.524, 0.0], [0.0, 0.0, 46.482]], "sites_fractional": [["Ga", 0.0013, 0.5016, 0.6028], ["Ga", 0.1666, 0.8315, 0.6023], ["Ga", 0.0003, 0.9989, 0.6028], ["Ga", 0.1691, 0.3338, 0.6028], ["Ga", 0.3338, 0.6647, 0.6032], ["Ga", 0.3342, 0.1652, 0.6036], ["Ga", 0.5042, 0.5012, 0.6051], ["Ga", 0.6681, 0.8334, 0.6048], ["Ga", 0.5016, 0.9985, 0.6039], ["Ga", 0.6646, 0.3318, 0.6041], ["Ga", 0.8338, 0.6646, 0.6055], ["Ga", 0.8329, 0.163, 0.6024], ["N", 0.1669, 0.6655, 0.5891], ["N", 0.3348, 0.9992, 0.59], ["N", 0.1691, 0.1669, 0.5895], ["N", 0.3375, 0.5, 0.5901], ["N", 0.5, 0.8323, 0.5899], ["N", 0.4999, 0.3326, 0.5901], ["N", 0.6695, 0.6665, 0.5909], ["N", 0.8347, 0.9989, 0.5891], ["N", 0.6664, 0.1658, 0.59], ["N", 0.8324, 0.498, 0.5902], ["N", 0.9985, 0.8304, 0.5901], ["N", 0.0009, 0.3337, 0.59], ["Ga", 0.1668, 0.6665, 0.5474], ["Ga", 0.3339, 0.0002, 0.5479], ["Ga", 0.1672, 0.1668, 0.5478], ["Ga", 0.3346, 0.5002, 0.548], ["Ga", 0.5003, 0.8334, 0.5481], ["Ga", 0.5, 0.3335, 0.5482], ["Ga", 0.6672, 0.6668, 0.5486], ["Ga", 0.8332, 0.9994, 0.5477], ["Ga", 0.6663, 0.1667, 0.5479], ["Ga", 0.8329, 0.5, 0.5481], ["Ga", 0.999, 0.8324, 0.548], ["Ga", 0.0002, 0.3335, 0.5478], ["N", 0.0, 0.5, 0.534], ["N", 0.1667, 0.8333, 0.534], ["N", 0.0, 0.0, 0.534], ["N", 0.1667, 0.3333, 0.534], ["N", 0.3333, 0.6667, 0.534], ["N", 0.3333, 0.1667, 0.534], ["N", 0.5, 0.5, 0.534], ["N", 0.6667, 0.8333, 0.534], ["N", 0.5, 0.0, 0.534], ["N", 0.6667, 0.3333, 0.534], ["N", 0.8333, 0.6667, 0.534], ["N", 0.8333, 0.1667, 0.534], ["Ga", 0.0, 0.5, 0.4919], ["Ga", 0.1667, 0.8333, 0.4919], ["Ga", 0.0, 0.0, 0.4919], ["Ga", 0.1667, 0.3333, 0.4919], ["Ga", 0.3333, 0.6667, 0.4919], ["Ga", 0.3333, 0.1667, 0.4919], ["Ga", 0.5, 0.5, 0.4919], ["Ga", 0.6667, 0.8333, 0.4919], ["Ga", 0.5, 0.0, 0.4919], ["Ga", 0.6667, 0.3333, 0.4919], ["Ga", 0.8333, 0.6667, 0.4919], ["Ga", 0.8333, 0.1667, 0.4919], ["N", 0.1667, 0.6667, 0.4781], ["N", 0.3333, 1.0, 0.4781], ["N", 0.1667, 0.1667, 0.4781], ["N", 0.3333, 0.5, 0.4781], ["N", 0.5, 0.8333, 0.4781], ["N", 0.5, 0.3333, 0.4781], ["N", 0.6667, 0.6667, 0.4781], ["N", 0.8333, 1.0, 0.4781], ["N", 0.6667, 0.1667, 0.4781], ["N", 0.8333, 0.5, 0.4781], ["N", 0.0, 0.8333, 0.4781], ["N", 1.0, 0.3333, 0.4781], ["Ga", 0.1667, 0.6667, 0.436], ["Ga", 0.3333, 1.0, 0.436], ["Ga", 0.1667, 0.1667, 0.436], ["Ga", 0.3333, 0.5, 0.436], ["Ga", 0.5, 0.8333, 0.436], ["Ga", 0.5, 0.3333, 0.436], ["Ga", 0.6667, 0.6667, 0.436], ["Ga", 0.8333, 1.0, 0.436], ["Ga", 0.6667, 0.1667, 0.436], ["Ga", 0.8333, 0.5, 0.436], ["Ga", 0.0, 0.8333, 0.436], ["Ga", 1.0, 0.3333, 0.436], ["N", 0.0, 0.5, 0.4222], ["N", 0.1667, 0.8333, 0.4222], ["N", 0.0, 0.0, 0.4222], ["N", 0.1667, 0.3333, 0.4222], ["N", 0.3333, 0.6667, 0.4222], ["N", 0.3333, 0.1667, 0.4222], ["N", 0.5, 0.5, 0.4222], ["N", 0.6667, 0.8333, 0.4222], ["N", 0.5, 0.0, 0.4222], ["N", 0.6667, 0.3333, 0.4222], ["N", 0.8333, 0.6667, 0.4222], ["N", 0.8333, 0.1667, 0.4222], ["Ga", 0.0, 0.5, 0.3801], ["Ga", 0.1667, 0.8333, 0.3801], ["Ga", 0.0, 0.0, 0.3801], ["Ga", 0.1667, 0.3333, 0.3801], ["Ga", 0.3333, 0.6667, 0.3801], ["Ga", 0.3333, 0.1667, 0.3801], ["Ga", 0.5, 0.5, 0.3801], ["Ga", 0.6667, 0.8333, 0.3801], ["Ga", 0.5, 0.0, 0.3801], ["Ga", 0.6667, 0.3333, 0.3801], ["Ga", 0.8333, 0.6667, 0.3801], ["Ga", 0.8333, 0.1667, 0.3801], ["N", 0.1667, 0.6667, 0.3664], ["N", 0.3333, 1.0, 0.3664], ["N", 0.1667, 0.1667, 0.3664], ["N", 0.3333, 0.5, 0.3664], ["N", 0.5, 0.8333, 0.3664], ["N", 0.5, 0.3333, 0.3664], ["N", 0.6667, 0.6667, 0.3664], ["N", 0.8333, 1.0, 0.3664], ["N", 0.6667, 0.1667, 0.3664], ["N", 0.8333, 0.5, 0.3664], ["N", 0.0, 0.8333, 0.3664], ["N", 1.0, 0.3333, 0.3664], ["H", 0.3333, 1.0, 0.3444], ["H", 0.1667, 0.1667, 0.3444], ["H", 0.3333, 0.5, 0.3444], ["H", 0.5, 0.8333, 0.3444], ["H", 0.6667, 0.6667, 0.3444], ["H", 0.6667, 0.1667, 0.3444], ["H", 0.8333, 0.5, 0.3444], ["H", 0.0, 0.8333, 0.3444], ["H", 1.0, 0.3333, 0.3444], ["Ga", 0.0017, 0.5038, 0.9998], ["Ga", 0.1676, 0.8369, 0.9986], ["Ga", 0.0041, 0.0044, 0.999], ["Ga", 0.1704, 0.3372, 0.0003], ["Ga", 0.3226, 0.6574, 0.0018], ["Ga", 0.3322, 0.1688, 0.9989], ["Ga", 0.498, 0.4998, 1.0], ["Ga", 0.6653, 0.8332, 0.0062], ["Ga", 0.4992, 0.0052, 0.9978], ["Ga", 0.6677, 0.3359, 0.999], ["Ga", 0.8365, 0.6669, 0.9986], ["Ga", 0.8278, 0.1675, 0.0003], ["N", 0.163, 0.672, 0.0149], ["N", 0.333, 0.0021, 0.013], ["N", 0.1674, 0.1683, 0.0141], ["N", 0.3358, 0.4987, 0.0159], ["N", 0.4954, 0.8324, 0.0118], ["N", 0.5004, 0.334, 0.0133], ["N", 0.6684, 0.6671, 0.0131], ["N", 0.8335, 0.0014, 0.0132], ["N", 0.6631, 0.1676, 0.014], ["N", 0.8329, 0.5009, 0.0138], ["N", 0.0002, 0.8357, 0.013], ["N", 0.9996, 0.3341, 0.0132], ["Ga", 0.165, 0.6675, 0.0561], ["Ga", 0.3328, 0.0003, 0.055], ["Ga", 0.1675, 0.1671, 0.0556], ["Ga", 0.3335, 0.4989, 0.0566], ["Ga", 0.4975, 0.8337, 0.0559], ["Ga", 0.4999, 0.3327, 0.0552], ["Ga", 0.6671, 0.6646, 0.0561], ["Ga", 0.8357, 0.0021, 0.0561], ["Ga", 0.6658, 0.1673, 0.0556], ["Ga", 0.8331, 0.4998, 0.0554], ["Ga", 0.0005, 0.8335, 0.055], ["Ga", 0.0006, 0.3342, 0.0554], ["N", 0.0, 0.5, 0.0696], ["N", 0.1667, 0.8333, 0.0696], ["N", 0.0, 0.0, 0.0696], ["N", 0.1667, 0.3333, 0.0696], ["N", 0.3333, 0.6667, 0.0696], ["N", 0.3333, 0.1667, 0.0696], ["N", 0.5, 0.5, 0.0696], ["N", 0.6667, 0.8333, 0.0696], ["N", 0.5, 0.0, 0.0696], ["N", 0.6667, 0.3333, 0.0696], ["N", 0.8333, 0.6667, 0.0696], ["N", 0.8333, 0.1667, 0.0696], ["Ga", 0.0, 0.5, 0.1117], ["Ga", 0.1667, 0.8333, 0.1117], ["Ga", 0.0, 0.0, 0.1117], ["Ga", 0.1667, 0.3333, 0.1117], ["Ga", 0.3333, 0.6667, 0.1117], ["Ga", 0.3333, 0.1667, 0.1117], ["Ga", 0.5, 0.5, 0.1117], ["Ga", 0.6667, 0.8333, 0.1117], ["Ga", 0.5, 0.0, 0.1117], ["Ga", 0.6667, 0.3333, 0.1117], ["Ga", 0.8333, 0.6667, 0.1117], ["Ga", 0.8333, 0.1667, 0.1117], ["N", 0.1667, 0.6667, 0.1255], ["N", 0.3333, 1.0, 0.1255], ["N", 0.1667, 0.1667, 0.1255], ["N", 0.3333, 0.5, 0.1255], ["N", 0.5, 0.8333, 0.1255], ["N", 0.5, 0.3333, 0.1255], ["N", 0.6667, 0.6667, 0.1255], ["N", 0.8333, 1.0, 0.1255], ["N", 0.6667, 0.1667, 0.1255], ["N", 0.8333, 0.5, 0.1255], ["N", 0.0, 0.8333, 0.1255], ["N", 1.0, 0.3333, 0.1255], ["Ga", 0.1667, 0.6667, 0.1676], ["Ga", 0.3333, 1.0, 0.1676], ["Ga", 0.1667, 0.1667, 0.1676], ["Ga", 0.3333, 0.5, 0.1676], ["Ga", 0.5, 0.8333, 0.1676], ["Ga", 0.5, 0.3333, 0.1676], ["Ga", 0.6667, 0.6667, 0.1676], ["Ga", 0.8333, 1.0, 0.1676], ["Ga", 0.6667, 0.1667, 0.1676], ["Ga", 0.8333, 0.5, 0.1676], ["Ga", 0.0, 0.8333, 0.1676], ["Ga", 1.0, 0.3333, 0.1676], ["N", 0.0, 0.5, 0.1814], ["N", 0.1667, 0.8333, 0.1814], ["N", 0.0, 0.0, 0.1814], ["N", 0.1667, 0.3333, 0.1814], ["N", 0.3333, 0.6667, 0.1814], ["N", 0.3333, 0.1667, 0.1814], ["N", 0.5, 0.5, 0.1814], ["N", 0.6667, 0.8333, 0.1814], ["N", 0.5, 0.0, 0.1814], ["N", 0.6667, 0.3333, 0.1814], ["N", 0.8333, 0.6667, 0.1814], ["N", 0.8333, 0.1667, 0.1814], ["Ga", 0.0, 0.5, 0.2235], ["Ga", 0.1667, 0.8333, 0.2235], ["Ga", 0.0, 0.0, 0.2235], ["Ga", 0.1667, 0.3333, 0.2235], ["Ga", 0.3333, 0.6667, 0.2235], ["Ga", 0.3333, 0.1667, 0.2235], ["Ga", 0.5, 0.5, 0.2235], ["Ga", 0.6667, 0.8333, 0.2235], ["Ga", 0.5, 0.0, 0.2235], ["Ga", 0.6667, 0.3333, 0.2235], ["Ga", 0.8333, 0.6667, 0.2235], ["Ga", 0.8333, 0.1667, 0.2235], ["N", 0.1667, 0.6667, 0.2373], ["N", 0.3333, 1.0, 0.2373], ["N", 0.1667, 0.1667, 0.2373], ["N", 0.3333, 0.5, 0.2373], ["N", 0.5, 0.8333, 0.2373], ["N", 0.5, 0.3333, 0.2373], ["N", 0.6667, 0.6667, 0.2373], ["N", 0.8333, 1.0, 0.2373], ["N", 0.6667, 0.1667, 0.2373], ["N", 0.8333, 0.5, 0.2373], ["N", 0.0, 0.8333, 0.2373], ["N", 1.0, 0.3333, 0.2373], ["H", 0.3333, 1.0, 0.2592], ["H", 0.1667, 0.1667, 0.2592], ["H", 0.3333, 0.5, 0.2592], ["H", 0.5, 0.8333, 0.2592], ["H", 0.6667, 0.6667, 0.2592], ["H", 0.6667, 0.1667, 0.2592], ["H", 0.8333, 0.5, 0.2592], ["H", 0.0, 0.8333, 0.2592], ["H", 1.0, 0.3333, 0.2592], ["O", 0.1157, 0.3534, 0.8033], ["O", 0.8493, 0.6681, 0.9592], ["O", 0.0032, 0.3286, 0.6875], ["O", 0.4931, 0.3207, 0.6917], ["Sc", 0.5644, 0.308, 0.8694], ["O", 0.8593, 0.2107, 0.7444], ["Sc", 0.9944, 0.1572, 0.6659], ["Sc", 0.1668, 0.4979, 0.669], ["O", 0.6748, 0.7421, 0.8073], ["O", 0.7045, 0.8372, 0.8607], ["O", 0.8129, 0.1725, 0.9614], ["O", 0.4774, 0.6507, 0.7509], ["O", 0.8669, 0.1735, 0.8549], ["O", 0.4793, 0.6099, 0.9001], ["Sc", 0.3454, 0.0132, 0.9328], ["O", 0.5021, 0.0275, 0.9587], ["Sc", 0.157, 0.9974, 0.6672], ["Sc", 0.3131, 0.4905, 0.7733], ["O", 0.602, 0.2705, 0.7469], ["O", 0.1687, 0.1739, 0.6879], ["O", 0.3174, 0.3338, 0.9152], ["O", 0.3117, 0.4716, 0.6938], ["O", 0.6621, 0.4748, 0.9051], ["Sc", 0.6809, 0.6597, 0.887], ["Sc", 0.4982, 0.3461, 0.9366], ["O", 0.9791, 0.0232, 0.8044], ["O", 0.4821, 0.4982, 0.9609], ["Sc", 0.1883, 0.0516, 0.8721], ["Ga", 0.992, 0.6536, 0.7786], ["Sc", 0.6669, 0.6958, 0.7654], ["O", 0.0027, 0.1824, 0.9122], ["O", 0.1662, 0.6711, 0.6894], ["O", 0.1732, 0.3385, 0.6428], ["Sc", 0.6738, 0.5065, 0.6727], ["O", 0.5129, 0.4874, 0.6449], ["O", 0.5488, 0.5145, 0.8547], ["Sc", 0.1686, 0.2969, 0.7238], ["O", 0.5089, 0.1946, 0.9129], ["O", 0.4997, 0.9983, 0.6446], ["Sc", 0.1686, 0.8179, 0.716], ["Sc", 0.3572, 0.4194, 0.8751], ["O", 0.8449, 0.3311, 0.9128], ["O", 0.1658, 0.0191, 0.914], ["O", 0.1496, 0.4386, 0.7483], ["O", 0.2296, 0.5614, 0.9698], ["O", 0.087, 0.5817, 0.7975], ["O", 0.6666, 0.3512, 0.9592], ["O", 0.8712, 0.4692, 0.762], ["Sc", 0.9852, 0.8367, 0.9354], ["O", 0.5613, 0.9559, 0.8232], ["O", 0.1394, 0.4768, 0.9154], ["O", 0.8072, 0.883, 0.7507], ["O", 0.3365, 0.1602, 0.6443], ["Sc", 0.0217, 0.6928, 0.868], ["O", 0.1576, 0.3066, 0.9607], ["Ga", 0.155, 0.1672, 0.9359], ["O", 0.3825, 0.748, 0.8592], ["Sc", 0.4812, 0.8067, 0.9006], ["Sc", 0.0034, 0.3613, 0.8833], ["O", 0.6217, 0.5821, 0.7113], ["O", 0.8174, 0.4626, 0.6929], ["Sc", 0.9964, 0.9365, 0.768], ["Sc", 0.9815, 0.3671, 0.7756], ["O", 0.092, 0.8133, 0.7552], ["O", 0.1763, 0.8356, 0.958], ["O", 0.3568, 0.2351, 0.8627], ["Sc", 0.3445, 0.8228, 0.6654], ["O", 0.0056, 0.0263, 0.8596], ["Sc", 0.8262, 0.4992, 0.9331], ["O", 0.8396, 0.6427, 0.6455], ["O", 0.6607, 0.3243, 0.6443], ["O", 0.3695, 0.7232, 0.9337], ["O", 0.6703, 0.8502, 0.643], ["O", 0.0195, 0.0064, 0.9597], ["O", 0.3701, 0.597, 0.811], ["O", 0.6227, 0.4971, 0.7768], ["O", 0.0014, 0.5086, 0.6438], ["O", 0.6755, 0.1738, 0.69], ["O", 0.1634, 0.8274, 0.6423], ["Sc", 0.6808, 0.5603, 0.8219], ["O", 0.9778, 0.496, 0.9599], ["Sc", 0.031, 0.1903, 0.8313], ["Sc", 0.6651, 0.1494, 0.9304], ["O", 0.0295, 0.8166, 0.6907], ["Sc", 0.8426, 0.0037, 0.8913], ["Ga", 0.0076, 0.6748, 0.6634], ["O", 0.3185, 0.977, 0.6911], ["Sc", 0.9915, 0.3199, 0.9435], ["O", 0.0398, 0.53, 0.8593], ["Ga", 0.8683, 0.0555, 0.7326], ["Sc", 0.1838, 0.5352, 0.8292], ["Sc", 0.3962, 0.9365, 0.8553], ["Sc", 0.534, 0.7696, 0.8308], ["O", 0.0528, 0.1083, 0.7433], ["O", 0.0197, 0.0149, 0.6419], ["O", 0.8392, 0.8309, 0.9086], ["Sc", 0.6676, 0.9783, 0.6699], ["O", 0.3103, 0.6558, 0.6423], ["O", 0.3718, 0.9186, 0.898], ["Sc", 0.8649, 0.8587, 0.8314], ["O", 0.8331, 0.1624, 0.6424], ["O", 0.7926, 0.2466, 0.8015], ["Sc", 0.3349, 0.5181, 0.9372], ["Sc", 0.1649, 0.6544, 0.9383], ["Ga", 0.7037, 0.136, 0.8333], ["Sc", 0.3414, 0.3357, 0.6658], ["O", 0.8925, 0.7329, 0.7945], ["O", 0.5714, 0.1395, 0.8577], ["Sc", 0.8345, 0.3297, 0.6638], ["O", 0.1843, 0.8845, 0.8538], ["O", 0.1671, 0.3672, 0.8581], ["Sc", 0.4989, 0.1575, 0.6715], ["O", 0.3371, 0.3484, 0.7488], ["O", 0.8417, 0.683, 0.8535], ["O", 0.6629, 0.3778, 0.8276], ["O", 0.4935, 0.8232, 0.6917], ["O", 0.0051, 0.6748, 0.9111], ["Sc", 0.7706, 0.3092, 0.7242], ["Sc", 0.4821, 0.6498, 0.7079], ["Sc", 0.6911, 0.3438, 0.7857], ["O", 0.84, 0.0274, 0.6941], ["O", 0.3307, 0.1726, 0.9588], ["O", 0.6672, 0.9911, 0.9082], ["Sc", 0.5237, 0.3937, 0.7349]]}, "definitions": "The barrier for holes is the channel's valence edge less the insulator's, and that for electrons is the insulator's conduction edge less the channel's. By our own rule, the glass's valence edge passes over one filled level for every 20 anions, which in oxides usually puts it 0.2 to 0.7 eV under the highest, and with nitrogen can put it further. Its conduction edge passes over up to as many empty levels that are spread over fewer than ten atoms.", "run_times": ["r²SCAN and HSE06 on the channel's crystal (4 atoms): 11 s on 16 vCPUs (Intel Xeon).", "melt, quench and vibrations of the glass with PET-MAD, 6 runs (105 atoms): 1,717 to 2,238 s each on 4 vCPUs (AMD EPYC).", "r²SCAN relaxation of the glass in the DFT code, 6 runs (105 atoms): 118 to 232 s each on 16 vCPUs (AMD EPYC, Intel Xeon).", "levels of the glass in the DFT code, once with HSE06 and twice with dielectric-dependent PBE0, 6 runs (105 atoms): 243 to 508 s each on 16 vCPUs (AMD EPYC, Intel Xeon).", "melt and quench of the insulator on the channel with PET-MAD, 10 runs (292 atoms): 1,080 to 1,748 s each on 16 vCPUs (AMD EPYC).", "r²SCAN relaxation of the stack in the DFT code, 10 runs (382 atoms): 403 to 910 s each on 16 vCPUs (AMD EPYC, Intel Xeon)."]}